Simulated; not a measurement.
{"formula": "CsCa(NO2)3", "space_group": "R3", "property": "infrared spectrum", "method": {"name": "r²SCAN, from the harmonic vibrations at Γ and the Born charges", "program": "dft", "known_error": "In our tests of r²SCAN on 200 measured infrared and Raman lines of 41 crystals, half of the frequencies were within 1.6% and nine in ten within 7%, soft ones worst, but no intensity was compared with a measurement."}, "notes": ["By symmetry, the optical modes are 10A + 10E, seen in both Raman and infrared spectra.", "Only a few kinds of bond are examined in naming a mode's motion, so it may also stretch others.", "The lines are at their harmonic, transverse frequencies. Stability away from Γ wasn't calculated. Intensities are areas, averaged over directions and for a mole of the formula as it's written. A relative one has the largest as 100. Brackets give the direction of the field that is absorbed. Only the main shares of the kinetic energy are given.", "The remaining notes are on the crystal's structure and ground state.", "The gap in r²SCAN is typically 20 to 30% too narrow, by our tests."], "structure": {"cell": {"a": 7.803, "c": 9.616}, "sites": [["Cs", "3a", 0, 0, 0], ["Ca", "3a", 0, 0, 0.4661], ["N", "9b", 0.1744, 0.7939, 0.3122], ["O", "9b", 0.0088, 0.7756, 0.2835], ["O", "9b", 0.104, 0.3608, 0.4178]], "relaxed_in": "r²SCAN", "starting_structure": "a calculated one from the Materials Project"}, "values": {"infrared_active_lines": 20, "strongest_line_cm-1": 1279, "its_intensity_km_per_mol": 1771, "total_intensity_km_per_mol": 3514, "highest_polar_longitudinal_frequency_cm-1": 1384, "lines": [{"frequency_cm-1": 72, "symmetry": "E (⊥ c)", "relative_intensity": 2, "raman_active": true, "kinetic_energy": "Cs 48%, O 30%"}, {"frequency_cm-1": 77, "symmetry": "A (∥ c)", "relative_intensity": 1, "raman_active": true, "kinetic_energy": "Cs 55%, O 21%"}, {"frequency_cm-1": 92, "symmetry": "A (∥ c)", "relative_intensity": 0, "raman_active": true, "kinetic_energy": "O 69%, N 30%", "motion": "shifts NO₂ groups"}, {"frequency_cm-1": 92, "symmetry": "E (⊥ c)", "relative_intensity": 0, "raman_active": true, "kinetic_energy": "O 60%, N 32%", "motion": "shifts NO₂ groups"}, {"frequency_cm-1": 117, "symmetry": "E (⊥ c)", "relative_intensity": 0, "raman_active": true, "kinetic_energy": "O 90%", "motion": "turns NO₂ groups"}, {"frequency_cm-1": 125, "symmetry": "A (∥ c)", "relative_intensity": 0, "raman_active": true, "kinetic_energy": "O 95%", "motion": "turns NO₂ groups"}, {"frequency_cm-1": 151, "symmetry": "E (⊥ c)", "relative_intensity": 4, "raman_active": true, "kinetic_energy": "O 62%, N 23%", "motion": "shifts NO₂ groups"}, {"frequency_cm-1": 155, "symmetry": "A (∥ c)", "relative_intensity": 2, "raman_active": true, "kinetic_energy": "O 60%, N 24%", "motion": "shifts NO₂ groups"}, {"frequency_cm-1": 174, "symmetry": "A (∥ c)", "relative_intensity": 0, "raman_active": true, "kinetic_energy": "O 94%", "motion": "turns NO₂ groups"}, {"frequency_cm-1": 175, "symmetry": "E (⊥ c)", "relative_intensity": 0, "raman_active": true, "kinetic_energy": "O 96%", "motion": "turns NO₂ groups"}, {"frequency_cm-1": 247, "symmetry": "E (⊥ c)", "relative_intensity": 17, "raman_active": true, "kinetic_energy": "Ca 54%, O 35%"}, {"frequency_cm-1": 257, "symmetry": "A (∥ c)", "relative_intensity": 8, "raman_active": true, "kinetic_energy": "Ca 55%, O 35%"}, {"frequency_cm-1": 346, "symmetry": "A (∥ c)", "relative_intensity": 0, "raman_active": true, "kinetic_energy": "N 71%, O 29%", "motion": "turns NO₂ groups"}, {"frequency_cm-1": 353, "symmetry": "E (⊥ c)", "relative_intensity": 0, "raman_active": true, "kinetic_energy": "N 70%, O 30%", "motion": "turns NO₂ groups"}, {"frequency_cm-1": 843, "symmetry": "E (⊥ c)", "relative_intensity": 1, "raman_active": true, "kinetic_energy": "O 82%, N 18%", "motion": "bends NO₂ groups"}, {"frequency_cm-1": 846, "symmetry": "A (∥ c)", "relative_intensity": 0, "raman_active": true, "kinetic_energy": "O 83%, N 17%", "motion": "bends NO₂ groups"}, {"frequency_cm-1": 1279, "symmetry": "E (⊥ c)", "relative_intensity": 100, "raman_active": true, "kinetic_energy": "N 62%, O 38%", "motion": "stretches N–O antisymmetrically"}, {"frequency_cm-1": 1280, "symmetry": "A (∥ c)", "relative_intensity": 57, "raman_active": true, "kinetic_energy": "N 62%, O 38%", "motion": "stretches N–O antisymmetrically"}, {"frequency_cm-1": 1376, "symmetry": "E (⊥ c)", "relative_intensity": 1, "raman_active": true, "kinetic_energy": "N 54%, O 46%", "motion": "stretches N–O symmetrically"}, {"frequency_cm-1": 1380, "symmetry": "A (∥ c)", "relative_intensity": 3, "raman_active": true, "kinetic_energy": "N 55%, O 45%", "motion": "stretches N–O symmetrically"}]}, "ground_state": {"method": "r²SCAN", "program": "dft", "energy_above_hull_meV_per_atom": 108, "magnetic_order": "none"}, "notes_on_the_results": {"notes": ["The Born charges, as means over directions and each element's atoms, are 1.38 for Cs, 2.13 for Ca, 0.88 for N and −1.03 for O. A line's dipole needn't follow from the mean Born charges, since their principal values run from −0.14 to 2.55 for N and from −1.96 to −0.43 for O."]}, "run_times": {"this_property": ["r²SCAN DFPT Γ-point phonons, permittivity and Born charges with their ground state (11 atoms, 54 k-points, further k-points of its own for the field's response): 15 s on 16 vCPUs (AMD EPYC)."]}}